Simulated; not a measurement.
{"formula": "Cu3PS4", "space_group": "Pmn2_1", "property": "pair of antisites", "of": {"defect": "P and S on each other's sites", "charge": 0}, "method": {"name": "r²SCAN supercell, relaxed in a fixed cell", "program": "dft", "known_error": "It wasn't checked against measurement; in seven tests a larger cell changed it by up to 0.34 eV, and may change it by more where the two atoms aren't neighbours or leave their sites."}, "notes": ["Two nearby atoms of unlike elements, from among P and S, were exchanged in a supercell of 64 atoms that repeats every 11.3 Å, and all atoms were relaxed in the fixed cell.", "Only the neutral defect was calculated, though in a crystal with a gap a charged one may cost less.", "An element's sites are numbered in the order in which the structure lists them.", "The remaining notes are on the crystal's structure and ground state.", "r²SCAN puts Cu's and Ag's filled d levels too high, so such a compound's gap is typically 0.6 to 1.1 eV too narrow, and can close."], "values": {"energy_to_exchange_two_nearby_atoms_eV": 3.12}, "structure": {"cell": {"a": 7.219, "b": 6.291, "c": 6.039}, "sites": [["Cu", "2a", 0, 0.1514, 0], ["Cu", "4b", 0.247, 0.3248, 0.4923], ["P", "2a", 0, 0.8256, 0.5026], ["S", "2a", 0, 0.1355, 0.6231], ["S", "2a", 0, 0.8213, 0.1581], ["S", "4b", 0.2372, 0.668, 0.6182]], "relaxed_in": "r²SCAN", "starting_structure": "a measured one from the Crystallography Open Database"}, "ground_state": {"method": "r²SCAN", "program": "dft", "energy_above_hull_meV_per_atom": 0, "magnetic_order": "none"}, "notes_on_the_results": {"notes": ["The cheapest pair is P–S3 (2.10 Å), whose exchange takes 3.12 eV.", "The mean distance to the atoms that were nearest to each site goes from 2.09 to 2.20 Å with S on P's site and from 2.24 to 2.19 Å with P on S3's site.", "The crystal's gap in r²SCAN is 1.39 eV, and the swap leaves 2.0 empty states in it, about 0.6 eV above the valence band.", "A learned potential (PET-OMat) gave DFT its first guesses, and found no other low minimum by pushing the atoms around this pair, leaving aside any in which it goes back. Also relaxed: P–S1 (2.08 Å), 0.02 eV higher; P–S2 (2.08 Å), 0.08 eV higher. The relaxation kept any symmetry that the pair has, which may be all that stops its atoms from going back."]}, "run_times": {"this_property": ["The learned potential PET-OMat, relaxations of a supercell with an antisite pair (64 atoms, 3 defect positions): 34 s on 16 vCPUs (AMD EPYC).", "r²SCAN relaxation in a fixed cell, 4 runs (64 atoms, 8 k-points): from 80 s (4 steps) to 2.6 min (6 steps) on 16 vCPUs (AMD EPYC), summing to 8.0 min.", "r²SCAN single point, 9 runs (64 atoms): from 57 s (16 k-points) to 2.2 min (8 k-points, spin-polarised) on 16 vCPUs, summing to 13 min.", "r²SCAN single point, 2 runs (16 atoms): 8 s (32 k-points) and 28 s (64 k-points) on 4 vCPUs.", "Together these used 5.9 vCPU-hours.", "Its runs, timed or not, include those on the perfect crystal."]}}